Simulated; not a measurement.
{"formula": "PdMo(NH3)4O4", "space_group": "I4_1/amd", "property": "effective masses", "method": {"name": "r²SCAN+rVV10 without spin–orbit coupling or phonons, as the bare bands' conductivity masses, averaged over each edge's carriers at 300 K", "program": "The DFT code and BoltzTraP2 26.3.1"}, "notes": ["A carrier's mass is the harmonic mean over directions.", "The distance to the next band is the least at one k-point, among the states within 0.1 eV of the edge.", "A density-of-states mass gives the effective density of states at 300 K, and can lie under the conductivity mass where a band isn't parabolic.", "Values are capped at 50 mₑ. A heavier mass is only rough, and the interpolation's noise can make it far too light.", "Coordinates of k are in the reciprocal axes of the conventional cell.", "The remaining notes are on the crystal's structure and ground state.", "In a crystal of molecules, the gap in r²SCAN+rVV10 was typically 35 to 45% narrower than by G₀W₀ in our tests."], "caution": "Some of these results are doubtful; see the notes after them.", "values": {"electron_mass_mₑ": 1.3, "electron_masses_by_direction_mₑ": {"in the ab plane": 0.93, "along c": 12}, "electron_density_of_states_mass_mₑ": 2.0, "effective_density_of_conduction_states_at_300_K_per_cm3": 7.3e+19, "conduction_bottom_at": "Γ", "distance_to_the_next_conduction_band_eV": 0.0, "hole_mass_mₑ": "over 50", "hole_masses_by_direction_mₑ": {"in the ab plane": "over 50", "along c": "over 50"}, "hole_density_of_states_mass_mₑ": 32, "effective_density_of_valence_states_at_300_K_per_cm3": 4.5e+21, "valence_top_at": "near k = (0.34, 0.34, 0.19)", "distance_to_the_next_valence_band_eV": 0.0}, "structure": {"origin_choice": 2, "cell": {"a": 7.394, "c": 15.436}, "sites": [["Pd", "4a", 0, 0.75, 0.125], ["Mo", "4b", 0, 0.25, 0.375], ["O", "16h", 0, 0.0538, 0.3094], ["N", "16h", 0, 0.0264, 0.1254], ["H", "16h", 0, 0.0614, 0.19], ["H", "32i", 0.1113, 0.0835, 0.0968]], "relaxed_in": "r²SCAN+rVV10", "starting_structure": "a calculated one from the Materials Project"}, "ground_state": {"method": "r²SCAN+rVV10", "program": "dft", "energy_above_hull_meV_per_atom": 0, "magnetic_order": "none"}, "notes_on_the_results": {"notes": ["The valence band comes within 0.02 eV of its top at Γ too.", "Holes, whose edge lies at a point near k = (0.34, 0.34, 0.19): 63 mₑ in the ab plane and 61 along c, with a harmonic mean of 62. Their band comes within 0.02 eV of that edge at Γ, where the gap counts as direct. Their density-of-states mass, with all bands and valleys, is 31.8 mₑ. At the edge's own wavevector, the next band lies 0.02 eV lower. Among the states within 0.1 eV of the edge, that vertical distance falls to zero."], "on_the_method": {"known_error": "We have no test on crystals of molecules or on bands as narrow as its holes', whose masses depend strongly on the functional, and whose real carriers often hop as small polarons."}}, "run_times": {"this_property": ["r²SCAN+rVV10 single point with band energies, 5 runs (44 atoms, 3×3×3 k-mesh): from 8 s (bands at 20 k-points) to 34 s (bands at 320 k-points) on 16 vCPUs (AMD EPYC), summing to 1.8 min.", "r²SCAN+rVV10 single point with band energies (44 atoms, 3×3×3 k-mesh, bands at 1 k-point): 12 s on 4 vCPUs (AMD EPYC).", "BoltzTraP2, band interpolation and Boltzmann transport (44 atoms, 9 bands, 189 irreducible k-points): 6 s on 4 vCPUs (AMD EPYC).", "Together these used 31 vCPU-minutes."]}}